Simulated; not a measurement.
{"material": "MoTe₂ on SnSe₂", "family": "stacked monolayers of unlike semiconductors", "design": {"first": "SnSe2", "second": "MoTe2"}, "what": "The band offsets of one monolayer on another. The barrier for an electron is the second sheet's conduction edge less the first's, and for a hole the first's valence edge less the second's. Where a sheet's two faces are of different elements, the one named last faces the other sheet. A polar sheet's free structure may be given either way up. No sheet's stability was tested. Structures are Cartesian, in Å.", "method": "Each free sheet is relaxed in r²SCAN+rVV10 within its structure type, after a rough relaxation in PBEsol. Its band edges against the vacuum are HSE06's, with r²SCAN's shift by spin–orbit coupling. A slightly strained common cell, relaxed in r²SCAN+rVV10, adds the dipole that joining makes. It stands for a twisted or incommensurate stack, on which the spacing and binding depend. The sheets' mixing of states and screening of each other are left out, as are excitons, and an alloy is one ordered cell. All is in VASP, without spin polarisation.", "check_against_measurements": {"summary": "No barrier for electrons was scored against a measurement in this family. Five between dichalcogenides of Mo, W or Pt were missed by 0.07 eV on average (Baranowski 2017, Li 2021, Catanzaro 2023, Zhao 2024, Zhang 2025). The one that was found for another sheet, from MoS₂ into BN, is converted from two measurements for holes that disagree (Xing 2020, Huberich 2026), and the calculation is 1.3 eV under their mean. The barrier for holes failed its check, mostly through doubtful measurements that it missed by up to 2.8 eV, as from WSe₂ into SnS₂ (Zribi 2019). It was 0.4 to 0.5 eV too small into BN from three dichalcogenides (Ulstrup 2019, Sushko 2020, Magorrian 2022), and 0.4 too large from MoSe₂ into PbI₂ (Xiao 2020). From WS₂ into GaS it is 0.97 eV, against 0.58 for stoichiometric GaS and 0.92 for a sulphur-poor film (Lu 2021). The least change below is a guess from those misses. No binding energy was checked.", "properties": {"barrier for electrons": {"bar": "unchecked", "least_change_taken_as_resolved": "0.6 eV"}}, "failed": {"barrier for holes": "an error in a change of 1.12 eV, against a bar of 0.35 and 1.07 for predicting no change, mostly through three doubtful measurements among nine"}}, "caution": "Some of these results are doubtful; see the notes after them.", "first": {"name": "SnSe2", "formula": "SnSe2", "structure_type": "octahedra, like CdI₂", "edges_against_the_facing_vacuum_eV": {"r2SCAN": {"valence": -6.34, "conduction": -5.214}, "HSE06": {"valence": -6.574, "conduction": -5.08}, "HSE06_with_spin_orbit_shift": {"valence": -6.52, "conduction": -5.068}}, "edges_in_this_cell's_zone": ["Γ", "M"], "gap_eV": 1.452, "least_direct_gap_eV": 1.83, "vacuum_rise_from_far_to_facing_side_eV": -0.0, "before_relaxing": {"symbols": ["Se", "Sn", "Se"], "cell": [[3.7037, 0.0, 0.0], [-1.85185, 3.207498, 0.0], [0.0, 0.0, 16.922763]], "positions": [[-0.0, 2.138332, 7.0], [0.0, 0.0, 8.461381], [1.85185, 1.069166, 9.922763]]}, "relaxed": {"symbols": ["Se", "Sn", "Se"], "cell": [[3.819432, 0.0, 0.0], [-1.909716, 3.307725, 0.0], [0.0, 0.0, 17.158352]], "positions": [[-0.0, 2.20515, 7.0], [-0.0, 0.0, 8.579176], [1.909716, 1.102575, 10.158352]]}}, "second": {"name": "MoTe2", "formula": "MoTe2", "structure_type": "trigonal prisms, like MoS₂", "edges_against_the_facing_vacuum_eV": {"r2SCAN": {"valence": -5.036, "conduction": -3.867}, "HSE06": {"valence": -5.216, "conduction": -3.713}, "HSE06_with_spin_orbit_shift": {"valence": -5.084, "conduction": -3.716}}, "edges_in_this_cell's_zone": ["K", "K"], "gap_eV": 1.367, "least_direct_gap_eV": 1.367, "vacuum_rise_from_far_to_facing_side_eV": 0.0, "before_relaxing": {"symbols": ["Te", "Mo", "Te"], "cell": [[3.5894, 0.0, 0.0], [-1.7947, 3.108512, 0.0], [0.0, 0.0, 17.58497]], "positions": [[0.0, 2.072341, 7.0], [0.0, 0.0, 8.792485], [0.0, 2.072341, 10.58497]]}, "relaxed": {"symbols": ["Te", "Mo", "Te"], "cell": [[3.542262, 0.0, 0.0], [-1.771131, 3.067689, 0.0], [0.0, 0.0, 17.591053]], "positions": [[-0.0, 2.045126, 7.0], [-0.0, 0.0, 8.795526], [-0.0, 2.045126, 10.591053]]}}, "alignment": "type II, with electrons in SnSe₂ and holes in MoTe₂, 0.22 eV apart", "barriers_from_first_into_second_eV": {"electron": 1.147, "hole": -1.232}, "stack": {"principal_strains": [[0.0053, 0.0053], [-0.0053, -0.0053]], "spacing_A": 3.676, "rigid_binding_meV_per_A2": 15.03, "rise_of_second_sheet_by_the_dipole_eV": -0.204, "before_relaxing": {"symbols": ["Se", "Sn", "Se", "Se", "Sn", "Se", "Se", "Sn", "Se", "Se", "Sn", "Se", "Se", "Sn", "Se", "Se", "Sn", "Se", "Se", "Sn", "Se", "Se", "Sn", "Se", "Se", "Sn", "Se", "Se", "Sn", "Se", "Se", "Sn", "Se", "Se", "Sn", "Se", "Se", "Sn", "Se", "Se", "Sn", "Se", "Se", "Sn", "Se", "Se", "Sn", "Se", "Te", "Mo", "Te", "Te", "Mo", "Te", "Te", "Mo", "Te", "Te", "Mo", "Te", "Te", "Mo", "Te", "Te", "Mo", "Te", "Te", "Mo", "Te", "Te", "Mo", "Te", "Te", "Mo", "Te", "Te", "Mo", "Te", "Te", "Mo", "Te", "Te", "Mo", "Te", "Te", "Mo", "Te", "Te", "Mo", "Te", "Te", "Mo", "Te", "Te", "Mo", "Te", "Te", "Mo", "Te", "Te", "Mo", "Te", "Te", "Mo", "Te"], "cell": [[15.35926, 0.0, 0.0], [-7.67963, 13.30151, 0.0], [0.0, 0.0, 24.178405]], "positions": [[0.0, 2.216918, 7.0], [0.0, 0.0, 8.579176], [1.919908, 1.108459, 10.158352], [-1.919907, 5.542296, 7.0], [-1.919907, 3.325377, 8.579176], [0.0, 4.433837, 10.158352], [-3.839815, 8.867673, 7.0], [-3.839815, 6.650755, 8.579176], [-1.919907, 7.759214, 10.158352], [-5.759722, 12.19305, 7.0], [-5.759722, 9.976132, 8.579176], [-3.839815, 11.084591, 10.158352], [3.839815, 2.216918, 7.0], [3.839815, 0.0, 8.579176], [5.759723, 1.108459, 10.158352], [1.919908, 5.542296, 7.0], [1.919908, 3.325377, 8.579176], [3.839815, 4.433837, 10.158352], [0.0, 8.867673, 7.0], [0.0, 6.650755, 8.579176], [1.919908, 7.759214, 10.158352], [-1.919907, 12.19305, 7.0], [-1.919907, 9.976132, 8.579176], [0.0, 11.084591, 10.158352], [7.67963, 2.216918, 7.0], [7.67963, 0.0, 8.579176], [9.599538, 1.108459, 10.158352], [5.759723, 5.542296, 7.0], [5.759723, 3.325377, 8.579176], [7.67963, 4.433837, 10.158352], [3.839815, 8.867673, 7.0], [3.839815, 6.650755, 8.579176], [5.759723, 7.759214, 10.158352], [1.919908, 12.19305, 7.0], [1.919908, 9.976132, 8.579176], [3.839815, 11.084591, 10.158352], [11.519445, 2.216918, 7.0], [11.519445, 0.0, 8.579176], [13.439353, 1.108459, 10.158352], [9.599538, 5.542296, 7.0], [9.599538, 3.325377, 8.579176], [11.519445, 4.433837, 10.158352], [7.67963, 8.867673, 7.0], [7.67963, 6.650755, 8.579176], [9.599538, 7.759214, 10.158352], [5.759723, 12.19305, 7.0], [5.759723, 9.976132, 8.579176], [7.67963, 11.084591, 10.158352], [11.62735, 0.63672, 17.178405], [12.839923, 2.270238, 15.382879], [11.62735, 0.63672, 13.587352], [9.202204, 6.237355, 17.178405], [10.414777, 7.870874, 15.382879], [9.202204, 6.237355, 13.587352], [8.798012, 2.736958, 17.178405], [10.010586, 4.370477, 15.382879], [8.798012, 2.736958, 13.587352], [0.714191, 12.53807, 17.178405], [9.606394, 0.870079, 15.382879], [0.714191, 12.53807, 13.587352], [6.372866, 8.337594, 17.178405], [7.585439, 9.971112, 15.382879], [6.372866, 8.337594, 13.587352], [5.968675, 4.837196, 17.178405], [7.181248, 6.470715, 15.382879], [5.968675, 4.837196, 13.587352], [5.564484, 1.336799, 17.178405], [6.777057, 2.970318, 15.382879], [5.564484, 1.336799, 13.587352], [3.543529, 10.437832, 17.178405], [4.756102, 12.071351, 15.382879], [3.543529, 10.437832, 13.587352], [3.139338, 6.937435, 17.178405], [4.351911, 8.570953, 15.382879], [3.139338, 6.937435, 13.587352], [2.735146, 3.437037, 17.178405], [3.94772, 5.070556, 15.382879], [2.735146, 3.437037, 13.587352], [-5.348675, 13.23815, 17.178405], [3.543529, 1.570159, 15.382879], [-5.348675, 13.23815, 13.587352], [0.31, 9.037673, 17.178405], [1.522573, 10.671192, 15.382879], [0.31, 9.037673, 13.587352], [-0.094191, 5.537276, 17.178405], [1.118382, 7.170794, 15.382879], [-0.094191, 5.537276, 13.587352], [-0.498382, 2.036879, 17.178405], [0.714191, 3.670397, 15.382879], [-0.498382, 2.036879, 13.587352], [6.777057, 11.837991, 17.178405], [0.31, 0.17, 15.382879], [6.777057, 11.837991, 13.587352], [-2.519337, 11.137911, 17.178405], [-1.306764, 12.77143, 15.382879], [-2.519337, 11.137911, 13.587352], [-2.923528, 7.637514, 17.178405], [-1.710955, 9.271033, 15.382879], [-2.923528, 7.637514, 13.587352], [12.031541, 4.137117, 17.178405], [-2.115146, 5.770636, 15.382879], [12.031541, 4.137117, 13.587352], [9.606395, 9.737752, 17.178405], [-4.540293, 11.371271, 15.382879], [9.606395, 9.737752, 13.587352]]}, "relaxed": {"symbols": ["Se", "Sn", "Se", "Se", "Sn", "Se", "Se", "Sn", "Se", "Se", "Sn", "Se", "Se", "Sn", "Se", "Se", "Sn", "Se", "Se", "Sn", "Se", "Se", "Sn", "Se", "Se", "Sn", "Se", "Se", "Sn", "Se", "Se", "Sn", "Se", "Se", "Sn", "Se", "Se", "Sn", "Se", "Se", "Sn", "Se", "Se", "Sn", "Se", "Se", "Sn", "Se", "Te", "Mo", "Te", "Te", "Mo", "Te", "Te", "Mo", "Te", "Te", "Mo", "Te", "Te", "Mo", "Te", "Te", "Mo", "Te", "Te", "Mo", "Te", "Te", "Mo", "Te", "Te", "Mo", "Te", "Te", "Mo", "Te", "Te", "Mo", "Te", "Te", "Mo", "Te", "Te", "Mo", "Te", "Te", "Mo", "Te", "Te", "Mo", "Te", "Te", "Mo", "Te", "Te", "Mo", "Te", "Te", "Mo", "Te", "Te", "Mo", "Te"], "cell": [[15.35926, 0.0, 0.0], [-7.67963, 13.30151, 0.0], [0.0, 0.0, 24.439514]], "positions": [[-0.000703, 2.215327, 7.000428], [-0.000457, 0.000949, 8.574769], [1.918052, 1.114474, 10.15437], [-1.919384, 5.542124, 7.003581], [-1.91801, 3.324292, 8.574792], [0.000449, 4.426887, 10.153132], [-3.838669, 8.867558, 7.003822], [-3.841251, 6.650585, 8.575011], [-1.912428, 7.759573, 10.151862], [-5.760686, 12.194825, 7.002572], [-5.759765, 9.976413, 8.57807], [-3.845455, 11.084721, 10.155494], [3.839609, 2.217528, 7.003342], [3.839295, -0.001094, 8.574637], [5.762316, 1.105141, 10.143981], [1.919677, 5.542496, 7.004463], [1.91915, 3.324356, 8.576573], [3.84239, 4.436741, 10.15693], [0.000406, 8.868754, 7.0], [-0.000103, 6.652632, 8.57577], [1.91714, 7.761054, 10.156491], [-1.919897, 12.191086, 7.002403], [-1.918449, 9.976391, 8.575362], [-0.001897, 11.082501, 10.157272], [7.680348, 2.218075, 7.002648], [7.680593, -0.000142, 8.575754], [9.599848, 1.107103, 10.158679], [5.761317, 5.541444, 7.001092], [5.759687, 3.32737, 8.574862], [7.68133, 4.433999, 10.15788], [3.838677, 8.868309, 7.003327], [3.840693, 6.650107, 8.576674], [5.753726, 7.754001, 10.149714], [1.918689, 12.192279, 7.003025], [1.918088, 9.974992, 8.5749], [3.84316, 11.091612, 10.148224], [11.519779, 2.216735, 7.003692], [11.519443, 0.000315, 8.576932], [13.438703, 1.107283, 10.157303], [9.597551, 5.543193, 7.001118], [9.59848, 3.325449, 8.576008], [11.513524, 4.43751, 10.146793], [7.679142, 8.866133, 7.003232], [7.680316, 6.649601, 8.574885], [9.600746, 7.761623, 10.157076], [5.761921, 12.19394, 7.002074], [5.760111, 9.97687, 8.574318], [7.684522, 11.080124, 10.153771], [11.626972, 0.636789, 17.438136], [12.841786, 2.267541, 15.635517], [11.625757, 0.635291, 13.825266], [9.201837, 6.236944, 17.437988], [10.411732, 7.870865, 15.635006], [9.202279, 6.234354, 13.826789], [8.798117, 2.737231, 17.438091], [10.01067, 4.369356, 15.635172], [8.798491, 2.737122, 13.825843], [0.714837, 12.538588, 17.43813], [9.606667, 0.87106, 15.633947], [0.715388, 12.541801, 13.826717], [6.373445, 8.337773, 17.438873], [7.58693, 9.974281, 15.63607], [6.377557, 8.342782, 13.835959], [5.968211, 4.83756, 17.437995], [7.181715, 6.470272, 15.633911], [5.966085, 4.837804, 13.82573], [5.564389, 1.337221, 17.439514], [6.777506, 2.972708, 15.635762], [5.562269, 1.339217, 13.842537], [3.542818, 10.437509, 17.439148], [4.753933, 12.071441, 15.636157], [3.541007, 10.432148, 13.837792], [3.13942, 6.936843, 17.438403], [4.353019, 8.568826, 15.63776], [3.143554, 6.934444, 13.827476], [2.734344, 3.436995, 17.438446], [3.947144, 5.068983, 15.634199], [2.73172, 3.434901, 13.827378], [-5.348907, 13.237334, 17.438371], [3.540955, 1.569548, 15.637474], [-5.346002, 13.232419, 13.830387], [0.309813, 9.037748, 17.437723], [1.520414, 10.671028, 15.634475], [0.30958, 9.036732, 13.824476], [-0.093759, 5.537711, 17.43861], [1.12002, 7.172369, 15.634276], [-0.094335, 5.543755, 13.831782], [-0.497783, 2.036927, 17.437984], [0.713603, 3.671723, 15.634213], [-0.496136, 2.038855, 13.825575], [6.77695, 11.838535, 17.43848], [0.310111, 0.170581, 15.633551], [6.772286, 11.841304, 13.831037], [-2.518644, 11.137541, 17.438438], [-1.305145, 12.771678, 15.63683], [-2.514769, 11.138111, 13.829385], [-2.92395, 7.638071, 17.438789], [-1.710803, 9.270383, 15.633873], [-2.930716, 7.636392, 13.833418], [12.031634, 4.136573, 17.439311], [-2.115098, 5.771872, 15.638309], [12.036671, 4.133907, 13.839457], [9.606617, 9.738014, 17.438197], [-4.538529, 11.369271, 15.634787], [9.606489, 9.739035, 13.824275]]}}, "notes_on_the_results": {"warnings": ["Whatever its alignment is said to be, the junction has next to no gap, by HSE06's or r²SCAN's edges or at the k-points of the strained stack. Electrons can then cross between the sheets, which the stack's coarse k-mesh counts badly, so the dipole, the barriers and the type of alignment are unreliable."]}, "run_times": ["r²SCAN+rVV10 relaxation of a free sheet in VASP, on 8×8 k-points (3 atoms): 211 s on 16 vCPUs (AMD EPYC).", "r²SCAN and HSE06 bands of a free sheet in VASP, on 12×12 k-points (3 atoms): 139 s on 16 vCPUs (Intel Xeon).", "r²SCAN bands of a free sheet with spin–orbit coupling in VASP, on 24×24 k-points (3 atoms): 206 s on 16 vCPUs (AMD EPYC).", "r²SCAN+rVV10 relaxation of a free sheet in VASP, on 9×9 k-points (3 atoms): 271 s on 16 vCPUs (Intel Xeon).", "r²SCAN and HSE06 bands of a free sheet in VASP, on 18×18 k-points (3 atoms): 262 s on 16 vCPUs (Intel Xeon).", "r²SCAN bands of a free sheet with spin–orbit coupling in VASP, on 36×36 k-points (3 atoms): 440 s on 16 vCPUs (Intel Xeon).", "r²SCAN+rVV10 search for the stack's spacing in VASP, on 2×2 k-points (105 atoms): 5,737 s on 60 vCPUs (AMD EPYC).", "r²SCAN+rVV10 relaxation of the stack in VASP, on 2×2 k-points (105 atoms): 3,526 s on 60 vCPUs (AMD EPYC).", "r²SCAN+rVV10 energy and dipole of the stack in VASP, on 2×2 k-points (105 atoms): 1,469 s on 60 vCPUs (AMD EPYC).", "r²SCAN+rVV10 energy and dipole of the stack's lower sheet in VASP, on 2×2 k-points (48 atoms): 856 s on 60 vCPUs (AMD EPYC).", "r²SCAN+rVV10 energy and dipole of the stack's upper sheet in VASP, on 2×2 k-points (57 atoms): 1,284 s on 60 vCPUs (AMD EPYC)."]}